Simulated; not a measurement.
{"formula": "CsAc(SeO3)2", "space_group": "C2/c", "property": "Bader charges", "method": {"name": "r²SCAN, with Bader's analysis of the density", "program": "our DFT code", "known_error": "In our tests on over 100 crystals, our DFT code's and VASP's mean charges of an element differed by 0.01 e in the median, and by about 0.3 e at most, in perchlorates, where our DFT code's match a calculation with all the electrons."}, "notes": ["A Bader charge is not an oxidation state: in a salt it's usually smaller, and in an alloy it also counts how the atoms share the space.", "Our own script averages the atoms' charges, and gives any maximum of the density on a bond between two like atoms of a non-metal or metalloid to those atoms.", "The values leave out spin–orbit coupling.", "The remaining notes are on the crystal's structure and ground state.", "The gap in r²SCAN is typically 20 to 30% too narrow, by our tests."], "structure": {"cell": {"a": 9.131, "b": 11.167, "c": 8.163, "beta": 109.11}, "sites": [["Cs", "4e", 0, 0.1633, 0.25], ["Ac", "4e", 0, 0.5643, 0.25], ["Se", "8f", 0.2044, 0.1174, 0.7975], ["O", "8f", 0.1015, 0.3909, 0.076], ["O", "8f", 0.1784, 0.2622, 0.7353], ["O", "8f", 0.2221, 0.0424, 0.6249]], "relaxed_in": "r²SCAN", "starting_structure": "a calculated one from the Alexandria database"}, "values": {"mean_charges_e": {"Cs": 0.89, "Ac": 2.4, "Se": 2.0, "O": -1.22}, "mean_basin_volumes_Å3": {"Cs": 35.9, "Ac": 21.9, "Se": 16.6, "O": 17.6}}, "ground_state": {"method": "r²SCAN", "program": "our DFT code", "energy_above_hull_meV_per_atom": 7, "magnetic_order": "none"}, "run_times": {"this_property": ["Our DFT code, r²SCAN single point with Bader charges (20 atoms, 100 k-points): 13 s on 16 vCPUs (AMD EPYC)."]}}